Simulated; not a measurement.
{"formula": "Ca2Al2Sn2O9", "space_group": "Pbcn", "property": "point defect", "of": {"defect": "Ga on Sn's site"}, "method": {"name": "r²SCAN supercell at one k-point, searched from several starting structures in PBEsol, corrected for its size, and set against HSE06's band edges", "program": "VASP 6.6.1, with our DFT code for the band edges and the permittivity, and pydefect 0.10.1 for the correction", "known_error": "Twenty-four acceptors' levels were 0.26 eV from measured ones on average, and mostly too deep, and localised holes were up to 0.8 eV too deep; formation energies were 0.5 eV off for Schottky and Frenkel pairs, nearly all in halides, and a like calculation of neutral oxygen vacancies was 0.8 eV off."}, "notes": ["Charges from +3 to −1 were calculated, in a supercell of 120 atoms whose images lie 10.5 Å apart. There, at one mean-value k-point, away from Γ, VASP relaxed 15 defect structures with PBEsol, and then, with r²SCAN, the best at each charge that the defect held. A relaxation stops, often at its first step in the second functional, once it is predicted to gain under 4 meV more in the first or 8 meV in the second, and that gain is counted. One that runs out of steps may have up to 50 meV left. The size correction (after Kumagai and Oba) uses a static permittivity of 9.0 to 9.9 by axis.", "The remaining notes are on the crystal's structure and ground state.", "The gap in r²SCAN is typically 20 to 30% too narrow, by our tests."], "caution": "Some of these results are doubtful; see the notes after them.", "values": {"host_band_gap_eV": 4.84, "stable_charges": null, "transition_levels": [{"charges": "+2/+1", "above_valence_band_eV": null, "below_conduction_band_eV": null}, {"charges": "+1/0", "above_valence_band_eV": null, "below_conduction_band_eV": null}, {"charges": "0/-1", "above_valence_band_eV": 1.69, "below_conduction_band_eV": 3.15, "kind": "hole localised at the defect"}], "formation_energy_with_fermi_level_at_valence_band_top_eV": {"+2": 0.62, "+1": null, "0": 1.57, "-1": 3.26}, "formation_energy_with_fermi_level_in_mid_gap_eV": 0.84, "growth_for_these_energies": {"favours_the_defect": "most", "chemical_potentials_from_elements_at_0_K_eV": {"Ga": -3.58, "Sn": -3.69}, "in_equilibrium_with": ["O₂ gas at 1000 K and 1 bar", "solid CaAl₂O₄ from the Materials Project", "solid CaGa₂O₄ from the Materials Project"]}, "unpaired_electrons": {"+2": 1, "+1": 0, "0": 1, "-1": 0}, "capture_of_a_carrier": {"charge_before": 0, "captures": "electron", "zero_phonon_line_eV": 3.15, "relaxation_energy_eV": 1.21, "mean_phonon_energy_meV": 63, "huang_rhys_factor": 19.1, "classical_barrier_to_nonradiative_capture_eV": 0.77, "emission_peak_if_radiative_eV": 1.93, "emission_width_at_300_K_eV": 0.71}}, "structure": {"cell": {"a": 8.995, "b": 5.5, "c": 14.914}, "sites": [["Ca", "8d", 0.0669, 0.1376, 0.1459], ["Al", "8d", 0.1568, 0.3093, 0.5286], ["Sn", "8d", 0.1554, 0.3661, 0.834], ["O", "4c", 0, 0.4732, 0.25], ["O", "8d", 0.0146, 0.2279, 0.9259], ["O", "8d", 0.1618, 0.3089, 0.4095], ["O", "8d", 0.1674, 0.0353, 0.7723], ["O", "8d", 0.2271, 0.4199, 0.0717]], "relaxed_in": "r²SCAN", "starting_structure": "a measured one from the Crystallography Open Database"}, "ground_state": {"method": "r²SCAN", "program": "our DFT code", "energy_above_hull_meV_per_atom": 0, "magnetic_order": "none"}, "notes_on_the_results": {"notes": ["Aligned by the mean electrostatic potential, HSE06's valence-band top lies 0.83 eV below r²SCAN's, and its conduction-band bottom 0.21 eV above r²SCAN's, whose gap is 3.79 eV with the supercell's settings. These values leave out spin–orbit coupling, which hardly changes the ground state's gap. Unless it is said below, a deep level stays put while those edges move, so its depth changes by that edge's shift.", "The charges' crossing (+2/−1) lies 0.88 eV above the valence-band top. At the level (0/−1) the hole is localised on a single O (one with 1 Al, 1 Ca and 1 Ga neighbours). Its energy is taken from the orbital that it empties, in the distorted cell with that orbital filled, since r²SCAN would spread it out, and moves with the valence-band top from r²SCAN to HSE06.", "At a charge of −1, it has 6 O at 1.95 to 2.27 Å, where Sn had 6 O at 2.02 to 2.21 Å. At a charge of +2, with one unpaired electron and 66% of the atoms' spin on two O, it has 4 O at 1.82 to 1.88 Å, where Sn had 6 O at 2.02 to 2.21 Å (of which 2 O are now 2.45 to 2.86 Å away), and lies 0.6 Å off the site, and one O atom has moved 1.5 Å off its site, and two O have formed a bond of 1.43 Å. At a charge of 0 the defect has the localised hole. 82% of its orbital is on one O. The O's bond to Al, of 1.73 Å, lengthens by 0.09 Å, its bond to Ga, of 1.95 Å, lengthens by 0.14 Å, and its bond to Ca, of 2.37 Å, lengthens by 0.15 Å.", "At a charge of 0 the defect can capture an electron from the conduction-band bottom, which frees 3.15 eV. The atoms then move, by 2.2 amu^½ Å in mass-weighted distance, and give 1.21 eV to phonons, so the emission peaks at 1.93 eV. Of that relaxation, 0.30 eV is the correction for the cell's size, mostly for the ions' polarisation beyond it. The motion and its forces are only those within the cell. By the forces that set off that motion, the phonons' mean energy is 63 meV, and so the Huang–Rhys factor is 19. That makes the band 0.65 eV wide at half its height in the cold, and 0.71 eV at 300 K. The two states' parabolas cross 0.77 eV up, which is the classical barrier to capture without light. Any error in HSE06's gap passes into these energies. Stiff modes rule the phonons' mean energy, so the Huang–Rhys factor is a lower bound. In our tests in GaN, this method's emission peaks were 0.15 to 0.9 eV too low.", "The closed shell at a charge of +1 came out unstable beside a stable open one, from whose structure it wasn't started. So a lower form or spin of it may have been missed, and its energy and levels aren't settled. By this method a hole also traps itself in the perfect crystal, by 0.80 eV, so no more than the rest of its depth binds it to the defect.", "These numbers aren't settled, and are only for information. The charges that came out stable are +2, 0 and −1. With the Fermi level at the valence-band top, the formation energy came out at 1.32 eV at a charge of +1. Counted from the valence-band top, the runs put the level (+2/0) at 0.48 eV.", "O₂ is taken as no richer than at 1000 K and 1 bar, and all else is at 0 K. With the Fermi level less than 1.58 eV below the conduction-band bottom its energy is below zero, so it would form until it had pushed the Fermi level back.", "Its structure at a charge of +1 isn't described here, and may differ by bonds that are broken or made. Only the nearest neighbours are listed, so longer bonds may be left out. HSE06 often makes so wide a gap too narrow, by a few tenths of an eV or, in the widest, by over 2 eV, so levels may lie further from one edge or both than is given, and one just inside the true gap may be missed. The edges' error also passes into the formation energies of charged states, and of those with a shallow or localised carrier."]}, "run_times": {"this_property": ["Our DFT code, HSE06 single point with band energies (60 atoms, 8 k-points, bands at 1 k-point): 2.9 min on 32 vCPUs (Intel Xeon).", "Our DFT code, r²SCAN single point with band energies (60 atoms, 30 k-points, bands at 4 k-points): 17 s on 16 vCPUs (Intel Xeon).", "Our DFT code, r²SCAN DFPT Γ-point phonons, permittivity and Born charges with their ground state (60 atoms, 12 k-points, further k-points of its own for the field's response): 10 s on one H100 GPU.", "pydefect, finite-size charge corrections, 24 runs: 2 to 4 s each on 4 vCPUs (AMD EPYC), summing to 62 s.", "Its runs, timed or not, include those on the perfect crystal, and any on an element, but not those behind its hull of competing phases."]}}